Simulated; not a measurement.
{"material": "amorphous Sb₃₁Ge₇Se₆₂", "nominal_atomic_percent": {"Ge": 7.0, "Sb": 31.0, "Se": 62.0}, "how_its_cells_were_made": "A learned potential (a NEP) cooled 6 melts of about 100 atoms (starting temperature 1200 K) at 0.7 K/ps, under 0.3 GPa, and another, PET-MAD, annealed them. VASP, in r²SCAN+rVV10 without spin, then relaxed each glass's atoms and volume at 0 K. The melts were cooled under a load, which was chosen to bring six trial glasses near their measured densities. So fast a quench leaves more disorder than a real glass has, and the composition may really crystallise or unmix.", "cells": 6, "density": {"method": "The volume that VASP's r²SCAN+rVV10 gave after the learned potential's quench.", "known_error": "It was about 4% under the measured density in 32 chalcogenide glasses and films.", "g_per_cm3": 5.05}, "thermal_conductivity": {"method": "Calculated by the harmonic theory of Allen and Feldman, in r²SCAN+rVV10 without spin, by our plane-wave PAW DFT code. That relaxed each cell's atoms again at its volume, to 0.003 eV/Å, and found its force constants by perturbation theory, at 300 eV and Γ. They were interpolated to 4×4×4 wavevectors, with the long-ranged forces of the Born charges. Those forces are left out in cells 1, 2, 3 and 5, where the filled and empty levels at that k-point, which may be a defect's, lie within 0.5 eV, and the levels there are smeared by 0.05 eV. A mode's diffusivity sums its couplings to the others by the heat flux, and we gave that sum's delta function a Gaussian's standard deviation of 0.33 to 0.37 meV, which is four spacings of the lower half of the modes. The modes have Bose–Einstein statistics, and the structure is frozen at every temperature. Anharmonicity, the long free paths of sound waves, any electrons' heat and a film's interfaces are left out.", "known_error": "It usually reads low, and it failed its check on changes. For about 35 chalcogenide glasses and films at room temperature, it gave a median of about 0.75 of the measured value, and 0.6 to 1.15 for eight in ten. Most bulk selenides read about 0.7, as did Ge₂Sb₂Te₅, the best-measured film, while one laboratory's films and two Te-rich glasses mostly read high. It followed the changes among bulk Ge–Ga–Se glasses, but among like tellurides it did worse than assuming none. Other temperatures are unchecked, and many such glasses soften or crystallise below 600 K.", "numerical_tests": "In tests on about ten chalcogenide cells, another k-point moved the value at 300 K by up to 4%, and the recommended 500 eV by about 1% at most. Leaving out the Born charges' forces lowered it by 2 to 6%. VASP's force constants, with our own sum, gave 7% more in one cell. Twice the atoms moved GeSe₂'s by −1 ± 3%.", "at_300_k_w_per_m_k": 0.163, "its_standard_error_over_the_cells": 0.005, "by_cell_at_300_k_w_per_m_k": {"1": 0.159, "2": 0.153, "3": 0.159, "4": 0.185, "5": 0.154, "6": 0.167}, "thermal_diffusivity_at_300_k_mm2_per_s": 0.124, "by_temperature_w_per_m_k": {"100 K": 0.147, "150 K": 0.156, "200 K": 0.16, "250 K": 0.162, "300 K": 0.163, "400 K": 0.164, "500 K": 0.165, "600 K": 0.165}, "notes_on_the_results": {"cautions": ["Cell 4: It had an imaginary mode of 8.7 cm⁻¹ at Γ, and was pushed along that and relaxed again."]}}, "minimum_thermal_conductivity": {"method": "Cahill and Pohl's formula, for comparison, with the speeds of sound from Voigt's averages of VASP's r²SCAN+rVV10 elastic constants. For those a learned potential proposed how the ions follow a strain.", "known_error": "It reads high. For about 35 chalcogenides, the value at 300 K was a median 1.3 times the measured one, and 1.1 to 2.1 for eight in ten. Such cells' Young's moduli average about 14% under the measured ones, so the speeds are probably a little low.", "longitudinal_and_transverse_speeds_km_per_s": [2.27, 1.24], "at_300_k_w_per_m_k": 0.27, "at_high_temperature_w_per_m_k": 0.27}, "thermodynamics": {"method": "Our harmonic sums over the same r²SCAN+rVV10 modes of our DFT code, at constant volume.", "known_error": "They weren't checked against measurements. They leave out anharmonicity, expansion, the glass transition and the configurational entropy.", "heat_capacity_j_per_g_k": {"100 K": 0.203, "150 K": 0.235, "200 K": 0.249, "250 K": 0.257, "300 K": 0.261, "400 K": 0.266, "500 K": 0.268, "600 K": 0.269}, "vibrational_entropy_at_300_k_j_per_k_and_mole_of_atoms": 43.8, "zero_point_energy_mev_per_atom": 23.3}, "vibrations": {"method": "Our sums over the same harmonic r²SCAN+rVV10 modes and Allen–Feldman diffusivities of our DFT code, with the cells pooled. A participation ratio is 1 where all atoms share a mode's energy equally.", "known_error": "They weren't checked against measurements. In four cells of various glasses, VASP's wavenumbers agreed within about 5 cm⁻¹ (root mean square). So small a cell describes the lowest band poorly, and overstates a localised mode's participation ratio.", "columns": ["per cent of the modes", "their mean diffusivity in mm²/s", "per cent of the conductivity at 300 K", "their mean participation ratio at Γ", "per cent of the infrared intensity at Γ, by the Born charges of cells 4 and 6"], "by_wavenumber_per_cm": {"0 to 20": [2.7, 0.49, 11.1, 0.4, 0.7], "20 to 40": [9.4, 0.295, 23.2, 0.48, 2.2], "40 to 60": [11.7, 0.201, 19.7, 0.47, 3.7], "60 to 80": [12.3, 0.145, 14.9, 0.46, 5.2], "80 to 100": [11.6, 0.115, 11.1, 0.42, 7.0], "100 to 120": [7.8, 0.077, 4.9, 0.32, 7.9], "120 to 140": [4.5, 0.043, 1.6, 0.19, 6.1], "140 to 160": [4.2, 0.045, 1.5, 0.14, 13.9], "160 to 180": [6.4, 0.064, 3.3, 0.2, 17.8], "180 to 200": [8.8, 0.062, 4.3, 0.27, 11.9], "200 to 220": [9.7, 0.048, 3.6, 0.25, 8.1], "220 to 240": [3.7, 0.017, 0.5, 0.1, 3.4], "240 to 260": [1.2, 0.008, 0.1, 0.05, 3.2], "260 to 280": [2.4, 0.006, 0.1, 0.04, 4.0], "280 to 300": [2.7, 0.006, 0.1, 0.04, 3.9], "300 to 320": [0.8, 0.002, 0.0, 0.03, 1.1]}}, "run_times": ["r²SCAN+rVV10 relaxation, perturbation theory and Allen–Feldman sums in our DFT code, 4 runs (97 to 103 atoms): 895 to 2,906 s each on 16 vCPUs (AMD EPYC).", "r²SCAN+rVV10 relaxation, perturbation theory with a field and Allen–Feldman sums in our DFT code, 2 runs (103 atoms): 1,132 to 2,393 s each on 16 vCPUs (AMD EPYC)."]}